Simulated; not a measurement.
{"formula": "Na3CaIn3Cl8", "space_group": "R-3m", "property": "effective masses", "method": {"name": "r²SCAN+rVV10 without spin–orbit coupling or phonons, as the bare bands' conductivity masses, averaged over each edge's carriers at 300 K", "program": "The DFT code and BoltzTraP2 26.3.1", "known_error": "In our tests against HSE06 with spin–orbit coupling, r²SCAN's mean masses were 8% off for the electrons of 12 semiconductors and 13% off for the holes of nine, which were mostly too light."}, "notes": ["A carrier's mass is the harmonic mean over directions.", "The distance to the next band is the least at one k-point, among the states within 0.1 eV of the edge.", "Spin–orbit coupling on its heavy atoms can change the masses markedly.", "Coordinates of k are in the reciprocal axes of the conventional cell.", "The remaining notes are on the crystal's structure and ground state.", "The gap of a halide in r²SCAN+rVV10 is typically 25 to 35% too narrow, by our tests."], "values": {"electron_mass_mₑ": 0.61, "electron_masses_by_direction_mₑ": {"in the ab plane": 0.57, "along c": 0.72}, "electron_density_of_states_mass_mₑ": 0.6, "effective_density_of_conduction_states_at_300_K_per_cm3": 1.2e+19, "conduction_bottom_at": "Γ", "distance_to_the_next_conduction_band_eV": 0.8, "hole_mass_mₑ": 1.4, "hole_masses_by_direction_mₑ": {"in the ab plane": 4.2, "along c": 0.6}, "hole_density_of_states_mass_mₑ": 3.3, "effective_density_of_valence_states_at_300_K_per_cm3": 1.5e+20, "valence_top_at": "zone-boundary point k = (0, 0, 1.5)", "distance_to_the_next_valence_band_eV": 0.0}, "structure": {"cell": {"a": 8.026, "c": 22.272}, "sites": [["Na", "9d", 0.5, 0, 0.5], ["Ca", "3b", 0, 0, 0.5], ["In", "9e", 0.5, 0, 0], ["Cl", "6c", 0, 0, 0.2359], ["Cl", "18h", 0.1623, 0.8377, 0.5688]], "relaxed_in": "r²SCAN+rVV10", "starting_structure": "a calculated one from the Alexandria database"}, "ground_state": {"method": "r²SCAN+rVV10", "program": "dft", "energy_above_hull_meV_per_atom": 51, "magnetic_order": "none"}, "run_times": {"this_property": ["r²SCAN+rVV10 single point with band energies (15 atoms, 25 k-points, bands at 19 k-points): 18 s on 4 vCPUs (Intel Xeon).", "r²SCAN+rVV10 single point with band energies, 5 runs (15 atoms, 25 k-points): from 10 s (bands at 52 k-points) to 26 s (bands at 133 k-points) on 16 vCPUs, summing to 83 s.", "BoltzTraP2, band interpolation and Boltzmann transport (15 atoms, 4 bands, 417 irreducible k-points): 12 s on 4 vCPUs (AMD EPYC).", "Together these used 24 vCPU-minutes."]}}